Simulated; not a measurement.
{"formula": "K2EuSi4O10F", "space_group": "P2_1/m", "property": "magnetic ground state among collinear orders", "method": {"name": "r²SCAN", "program": "dft", "known_error": "On compounds whose moments are Eu's in our tests, it told rightly whether a magnet has a net moment or is an antiferromagnet in 40 of 65, gave a net moment to 25 of the 51 antiferromagnets, and gave moments to all 6 that have no magnetic order. Its competing phases and elements may have used any of our builds. Put on one zero, their energies agreed within 0.13 meV per atom in nine of ten, but about one magnetic run in fifty ended in another state."}, "notes": ["The moments are spins alone, and a site's is that within a sphere whose radius is about 0.4 of its atom's shortest bond.", "r²SCAN puts Eu's filled 4f levels too high, which narrows the gap of a compound of divalent Eu or closes it, and its volume can be 5% too small. It also binds trivalent Eu too weakly, by about 0.6 eV for each Eu atom beyond its usual error, in our test against measurement.", "Beside the open 4f shell of trivalent Ce, Eu or Yb, the gap in r²SCAN usually opens at the 4f levels, and was 4 to 8 times too narrow in our tests on five oxides."], "caution": "Some of these results are doubtful; see the notes after them.", "structure": {"cell": {"a": 11.667, "b": 8.538, "c": 11.836, "beta": 113.06}, "sites": [["K", "2e", 0.0095, 0.25, 0.4702], ["K", "2e", 0.0917, 0.25, 0.0823], ["K", "2e", 0.4686, 0.25, 0.0351], ["K", "2e", 0.5635, 0.25, 0.4434], ["Eu", "4f", 0.2893, 0.0054, 0.713], ["Si", "4f", 0.0069, 0.0705, 0.7553], ["Si", "4f", 0.2172, 0.5711, 0.9691], ["Si", "4f", 0.2522, 0.0722, 0.3813], ["Si", "4f", 0.3894, 0.5639, 0.2341], ["O", "2e", 0.2914, 0.25, 0.3566], ["O", "2e", 0.5862, 0.25, 0.7763], ["O", "2e", 0.8363, 0.25, 0.0369], ["O", "2e", 0.9556, 0.25, 0.7452], ["O", "4f", 0.0806, 0.0366, 0.6699], ["O", "4f", 0.0929, 0.0383, 0.9014], ["O", "4f", 0.1124, 0.0466, 0.2751], ["O", "4f", 0.2558, 0.0465, 0.5144], ["O", "4f", 0.2678, 0.5113, 0.1119], ["O", "4f", 0.3186, 0.5543, 0.9117], ["O", "4f", 0.3505, 0.5422, 0.3527], ["O", "4f", 0.4931, 0.5397, 0.7526], ["F", "2e", 0.332, 0.25, 0.79], ["F", "2e", 0.7537, 0.25, 0.3474]], "relaxed_in": "r²SCAN", "starting_structure": "a measured one from the Crystallography Open Database"}, "values": {"magnetic_order": "ferromagnetic", "kind_of_order_is_decided_in_this_method": false, "net_moment_μB_per_formula_unit": 6.0, "magnetisation_T": 0.26, "site_moments_μB": {"Eu": 5.91}, "list_of_orders": [{"order": "parallel spins", "energy_meV_per_magnetic_atom": 0}, {"order": "spins opposed in none of the Eu–Eu pairs at 4.36 Å, none at 6.65 Å and all at 8.31 Å", "energy_meV_per_magnetic_atom": 0.0}, {"order": "spins opposed in none of the Eu–Eu pairs at 4.36 Å, half at 6.65 Å and none at 8.31 Å", "energy_meV_per_magnetic_atom": 0.0}, {"order": "spins opposed in none of the Eu–Eu pairs at 4.36 Å, half at 6.65 Å and all at 8.31 Å", "energy_meV_per_magnetic_atom": 0.0}, {"order": "spins opposed in all of the Eu–Eu pairs at 4.36 Å, half at 6.65 Å and half at 8.31 Å", "energy_meV_per_magnetic_atom": 0.5}]}, "ground_state": {"method": "r²SCAN", "program": "dft", "energy_above_hull_meV_per_atom": 0}, "notes_on_the_results": {"notes": ["By their coarse meshes of k-points, the list's energies can be several meV off.", "The lowest orders that were compared lie within 1 meV per magnetic atom of each other, so in this method the crystal would order only below about 10 K, if at all, unless other pairs of spins couple more strongly.", "Its Eu has a moment of about 6 μB, which marks it as trivalent, or nearly so. The real trivalent ion has no moment in its ground state, since its orbital moment, which is left out here, cancels its spin. r²SCAN also puts its one empty majority-spin 4f level at or just above the Fermi level, which closes any real gap or makes it far too narrow.", "The magnetic order is undecided, since the lowest states are too close to rank with confidence. One of them has opposed spins and no net moment, and the values are for another. The pairs that F bridges at over 140° are Eu–F–Eu at 4.36 Å (145°).", "This is the lowest state found from 19 collinear starts. The list's distances and energies, per Eu, are from rougher runs with fewer k-points, on the structure relaxed from parallel spins. In the rougher runs, an opposed order at +1.0 meV per Eu has a gap in r²SCAN that is 0.06 eV wider than parallel spins'. The list leaves out further states, from 0.0 up."]}}